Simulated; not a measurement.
{"material": "amorphous Si₆₄Ba₃₆ oxynitride with 64% N", "family": "silicate glasses and oxynitrides", "design": {"base": "Si", "second": "Ba", "second_percent": 36, "third": null, "third_percent": 0, "fourth": null, "fourth_percent": 0, "nitrogen": 64}, "nominal_atomic_percent": {"Ba": 16.05, "N": 35.46, "O": 19.95, "Si": 28.54}, "method": "The learned potential PET-MAD-S 1.6 cooled 6 melts of about 101 atoms (starting temperature 3800 to 4100 K) at 85 to 91 K/ps, with its pressure corrected to DFT's, to 45% of their starting temperature, and then to 300 K in a few ps. r²SCAN+rVV10 then relaxed each glass's atoms and volume at 0 K. Springs kept the hot anions from pairing. So fast a quench leaves more disorder than a real glass has, and the composition may really crystallise or unmix. VASP then calculated the cells in r²SCAN+rVV10 at one k-point, without spin. A cell counts as relaxed if no force is over 0.15 eV/Å. A learned potential proposes how the ions follow a strain or a field, and directions in which it slides are pinned. That can leave one cell's modulus a fifth too high. The moduli are Voigt's averages, an upper bound. Neighbours are counted within 1.32 times the cation's usual distance to its three nearest anions, and their means are over the cations. The mean bond length averages each kind of bond's median. The formation energy is from the elements' crystals and molecules, whose runs had their own cutoff and k-meshes, with no correction. The electrons' responses are plain r²SCAN's. The spectrum is of independent electrons on a finer mesh, with the empty bands raised by HSE06's shift. Tauc's line is fitted where α is 30,000 to 200,000 per cm, and no gap is given where it ends well below the cells' lowest transitions. The index is at 633 nm, from ε∞ in a finite field, with that spectrum's dispersion.", "check_against_measurements": {"summary": "Against measurements on dense films and bulk glasses of oxides and oxynitrides, this method's mean error, and its root-mean-square error in a change, were: density 1% low and 5% (45 cases); Young's modulus 18% low and 21% (29 cases); index 1% high and 3% (34 cases); dielectric constant κ 3% low and 37% (76 cases); Tauc gap 13% low and 23% (31 cases, and 1 with no value). Over amorphous materials of all sorts, they were 1% high and 2% for 50 bond lengths, and 1% high and 13% for 53 coordination numbers. No formation energy or thermal conductivity was compared.", "properties": {"density": {"bar": "met", "least_change_taken_as_resolved": "12%"}, "Young's modulus": {"bar": "missed, with an error in a change of 21% (23% among films), against a bar of 11% and 64% for predicting no change", "least_change_taken_as_resolved": "26%"}, "refractive index": {"bar": "missed, with an error in a change of 4.1% among films, against a bar of 3.5% and 19% for predicting no change", "least_change_taken_as_resolved": "7%"}, "dielectric constant κ": {"bar": "missed, with an error in a change of 37% (45% among films), against a bar of 15% and 90% for predicting no change", "least_change_taken_as_resolved": "45%"}, "Tauc gap": {"bar": "missed, with an error in a change of 23%, against a bar of 9% and 39% for predicting no change", "least_change_taken_as_resolved": "26%"}, "mean bond length": {"bar": "missed, with an error in a change of 2.7% among films, against a bar of 2% and 22% for predicting no change", "least_change_taken_as_resolved": "4%"}, "mean coordination number": {"bar": "missed, with an error in a change of 13% (15% among films), against a bar of 10% and 69% for predicting no change", "least_change_taken_as_resolved": "17%"}}}, "density_g_per_cm3": {"mean": 4.065, "standard_error": 0.036, "cells": 6}, "youngs_modulus_gpa": {"mean": 82.976, "standard_error": 6.317, "cells": 6}, "refractive_index": {"mean": 1.92, "standard_error": 0.01, "cells": 4}, "static_dielectric_constant": {"mean": 11.773, "standard_error": 0.248, "cells": 4}, "tauc_gap_ev": {"mean": 3.801, "standard_error": 0.021, "cells": 4}, "mean_coordination": {"mean": 5.085, "standard_error": 0.055, "cells": 6}, "mean_bond_length_angstrom": {"mean": 2.29, "standard_error": 0.008, "cells": 6}, "formation_energy_ev_per_atom": {"mean": -1.878, "standard_error": 0.008, "cells": 6}, "reuss_lower_bound_on_youngs_modulus_gpa": 72.792, "neighbours": {"Ba": {"N": {"number": 4.33, "median_distance_angstrom": 2.901}, "O": {"number": 2.876, "median_distance_angstrom": 2.801}}, "N": {"Ba": {"number": 1.944, "median_distance_angstrom": 2.901}, "Si": {"number": 2.292, "median_distance_angstrom": 1.716}}, "O": {"Ba": {"number": 2.306, "median_distance_angstrom": 2.801}, "Si": {"number": 1.521, "median_distance_angstrom": 1.665}}, "Si": {"N": {"number": 2.845, "median_distance_angstrom": 1.716}, "O": {"number": 1.057, "median_distance_angstrom": 1.665}}}, "spectrum": {"note": "Near and below the gap it includes the defect states that so fast a quench leaves.", "photon_energy_ev": [2.8, 3.3, 3.8, 4.3, 4.8, 5.3, 5.8, 6.3, 6.8], "epsilon_2": [0.0, 0.002, 0.046, 0.23, 0.457, 0.907, 1.48, 1.933, 2.488]}, "notes_on_the_results": {"remarks": ["HSE06's highest filled and lowest empty levels at Γ, which may be a defect's, lie 3.34, 3.51, 3.38, 3.22 eV apart in the cells. It puts the six levels on each side of the gap 0.85 eV further apart, on average, than r²SCAN does.", "Tauc's line is fitted to the cells' mean r²SCAN spectrum of independent electrons, raised by that much, where α is 30,000 to 200,000 cm⁻¹. α first reaches 10,000 cm⁻¹ at 4.00 eV and 100,000 cm⁻¹ at 5.25 eV.", "The cells' own indices are 1.936, 1.921, 1.933, 1.891, and those cells' mean density is 4.069 g/cm³."]}, "run_times": ["melt and quench on the learned potential PET-MAD-S 1.6 (with VASP's single points, to correct its pressure), 6 runs (101 to 103 atoms): 6,644 to 7,407 s each on 4 vCPUs (AMD EPYC).", "r²SCAN+rVV10 relaxation in VASP, 6 runs (101 to 103 atoms): 708 to 3,387 s each on 16 vCPUs (AMD EPYC).", "r²SCAN response to a field in VASP, 4 runs (101 to 103 atoms): 1,178 to 2,770 s each on 16 vCPUs (AMD EPYC, Intel Xeon).", "r²SCAN+rVV10 force constants in VASP, 4 runs (101 to 103 atoms): 769 to 994 s each on 16 vCPUs (AMD EPYC, Intel Xeon).", "r²SCAN+rVV10 elastic constants in VASP, 6 runs (101 to 103 atoms): 1,043 to 1,500 s each on 16 vCPUs (AMD EPYC, Intel Xeon).", "HSE06 levels in VASP, 4 runs (101 to 103 atoms): 147 to 248 s each on 16 vCPUs (AMD EPYC, Intel Xeon).", "r²SCAN optical spectrum in VASP, 4 runs (101 to 103 atoms): 458 to 1,165 s each on 16 vCPUs (AMD EPYC, Intel Xeon)."]}